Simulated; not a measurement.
{"material": "amorphous SiO₂/largely crystalline HfO₂ with an oxide layer of 50% Be and 50% Mg, at 10.9×10¹⁴ cations/cm²", "family": "thinner and thicker dipole layers between amorphous silica and largely crystalline hafnia", "design": {"dopant": "Be", "codopant": "Mg", "share": 50, "cations": 12}, "added_cations_1e14_per_cm2": {"Be": 5.44, "Mg": 5.44}, "method": "Learned potentials made this structure. NEP89 quenched the two films, and PET-MAD relaxed them, and then, with every mass set to 25 u, melted the middle of the stack at 5000 K, held it at 3200 K for 4.5 ps, cooled it to 1400 K in 9 ps and then to 100 K, and relaxed it. r²SCAN at 500 eV (PAW, Γ point, dipole correction) then relaxed it for up to 12 steps, towards 0.12 eV/Å. Atoms tagged 0 stayed where the potentials put them, and those tagged 2 moved as one body. The undoped stacks' and crystalline oxides' values were calculated beforehand in the DFT code, with the same PAW files. A threshold shift is the vacuum step of a blank, which is the same stack with a layer of HfO₂, less this stack's. The blank's layer has as many cations as this one. What HSE06 adds to the blank is taken from a blank with eight. No cell was tested for whether bonds still join the silica to the hafnia.", "check_against_measurements": "At this dose the method failed its check. With La, Al and Y, mean shifts from the blank were 0.37 V off, where predicting no shift gives 0.29, though the three came out in the measured order. From the stack with no layer, which wasn't the check's zero, they were 0.20 V off. The measured values were interpolated or scaled from other doses, and the other elements and quantities are unchecked at this one. No measured shift was compared for Be. Measured with Mg alone, in other stacks: −0.2 V (Ritzenthaler et al., ICICDT 2015) and −0.5 V (Sato et al., VLSI Symposium 2008), both at unknown doses.", "limits": "There is no silicon channel, gate metal or fixed charge, and the layer was put at the interface by hand. The potentials have no explicit long-range electrostatics. PET-MAD's energies favour large dipoles more than r²SCAN's do, so it probably exaggerates differences between layers. The slab's free faces can set its gap. The melt's height is fixed by an assumed volume for each oxide, which the added thickness mostly repeats.", "note": "This is one small glass. Its step scatters from glass to glass by 0.6 to 1.2 V, depending on the layer, so only the mean of many is a prediction. A state's shares are as the DFT code divides it among the atoms, and another division would give other shares.", "zero_of_the_shifts": "The blank only adds HfO₂ to HfO₂, which should shift nothing, yet its vacuum step lies 0.41 ± 0.05 V from that of the stack with no layer, for an unknown cause. So the zero of these shifts is unsure by about that much, and those from the blank were mostly more negative than the measured ones. This layer's mean shift is negative from the blank and positive from the stack with no layer, so the calculation doesn't show which way it moves a threshold.", "threshold_shift_of_all_cells_V": {"mean": -0.399, "standard_error": 0.084, "cells": 128, "mean_from_the_stack_with_no_layer": 0.011}, "r2SCAN": {"vacuum_step_hafnia_less_silica_eV": -0.532, "slab_gap_eV": 4.368, "highest_filled_state_shares": {"Si": 0.0, "O": 0.95, "Hf": 0.05, "Mg": 0.0, "Be": 0.0}, "lowest_empty_state_shares": {"Si": 0.0, "O": 0.4, "Hf": 0.59, "Mg": 0.0, "Be": 0.0}, "threshold_shift_V": -0.971, "largest_force_left_eV_per_angstrom": 0.075, "dopants": {"Be": {"effective_coordination_number": 3.27, "oxygen_bond_angstrom": 1.57, "share_of_its_oxygens_on_Si": 0.42, "share_of_its_oxygens_on_Hf": 0.47}, "Mg": {"effective_coordination_number": 4.11, "oxygen_bond_angstrom": 2.003, "share_of_its_oxygens_on_Si": 0.62, "share_of_its_oxygens_on_Hf": 0.29}}, "Si_O_Si_bridges": 42, "oxygens_on_one_Si": 11, "O_O_bonds": 0}, "structure_from_the_learned_potentials": {"cell_angstrom": [10.5, 10.5, 28.0], "elements": "Si O O Si O O Si O O O O O O O O O O O Si Si O Si O O O O Si Si O O Si O O Si Si O Si O Si Si O O O O Si Si O O O O O O O Si Si O O O Si Si Si O O Si O O O Si O O O Si O O O O Hf O O O O Hf O O O O Hf O O O O O O Hf O Hf O O Hf O O O O Hf Hf Hf Hf Hf O Hf Hf Hf Hf O Hf Hf Hf O Hf O O O O Hf O Hf O O O O O O O O O O Hf O O Hf O Hf O O O O O Mg Be O O O Mg Be O Mg O O Be O Be O Mg Be Mg O Be Mg", "tags": "001001101000110110010000100110111011001001111000011011011100100101110101111211211112112222121222212212221121211121221122111221112212122211222112111111111111111111111111", "positions_angstrom": [[9.808, 4.388, 5.957], [6.827, 3.411, 7.751], [8.334, 3.876, 12.06], [0.954, 9.727, 6.405], [6.502, 7.398, 5.409], [4.71, 6.767, 10.031], [2.968, 4.47, 9.093], [2.878, 5.903, 8.313], [8.436, 7.462, 9.787], [0.759, 0.532, 5.419], [5.803, 4.938, 5.961], [9.678, 7.114, 7.413], [4.38, 6.082, 12.711], [2.498, 1.83, 11.71], [9.866, 4.404, 7.572], [2.98, 8.35, 9.12], [9.393, 9.646, 12.011], [4.779, 7.23, 7.246], [6.358, 0.833, 6.393], [8.785, 0.35, 11.166], [8.28, 4.0, 5.563], [10.03, 7.358, 5.849], [0.396, 3.266, 5.464], [7.738, 0.859, 7.291], [6.361, 4.069, 10.211], [0.888, 8.255, 5.723], [6.811, 3.658, 6.154], [9.864, 7.028, 10.594], [2.084, 9.94, 11.036], [4.859, 0.7, 7.109], [0.016, 4.291, 9.039], [10.43, 6.814, 16.67], [5.859, 3.419, 12.708], [3.263, 0.778, 7.543], [5.817, 3.196, 9.0], [3.108, 4.816, 10.689], [3.914, 7.117, 8.589], [10.159, 9.804, 7.427], [5.982, 0.26, 10.245], [6.037, 6.415, 6.604], [4.265, 3.652, 8.57], [0.418, 3.806, 12.569], [5.897, 1.62, 9.388], [1.55, 3.784, 8.852], [3.749, 6.163, 11.298], [0.844, 1.93, 6.269], [7.196, 6.24, 7.762], [6.655, 10.052, 5.412], [10.175, 5.834, 5.283], [3.104, 8.023, 14.307], [10.39, 5.686, 9.862], [2.39, 1.992, 6.832], [2.521, 7.333, 11.55], [3.107, 0.741, 10.771], [7.415, 8.677, 5.806], [0.458, 8.144, 10.094], [9.83, 3.237, 10.033], [3.166, 0.935, 9.159], [9.21, 0.554, 7.938], [8.287, 7.394, 8.181], [1.908, 7.449, 13.486], [6.299, 2.237, 5.548], [8.869, 8.301, 5.161], [1.987, 8.446, 10.4], [10.222, 1.77, 7.469], [9.643, 1.561, 11.866], [7.158, 0.5, 11.432], [6.784, 4.313, 11.78], [7.6, 8.695, 7.448], [9.014, 0.373, 9.548], [2.43, 9.941, 7.073], [9.72, 3.195, 11.66], [0.894, 1.305, 14.09], [9.381, 2.743, 17.31], [4.208, 5.257, 16.937], [6.289, 9.007, 22.827], [0.535, 2.08, 15.827], [4.167, 3.077, 18.444], [2.791, 9.01, 22.829], [9.616, 5.704, 19.029], [9.762, 0.434, 19.23], [5.995, 5.282, 15.994], [7.745, 5.374, 17.002], [4.536, 6.605, 20.825], [8.124, 8.034, 17.446], [6.11, 9.367, 15.222], [4.534, 2.607, 22.401], [9.787, 6.568, 22.786], [1.038, 9.329, 21.016], [2.788, 3.755, 22.839], [6.761, 5.937, 11.878], [6.285, 1.314, 22.772], [2.947, 0.092, 19.155], [2.788, 10.444, 21.296], [1.03, 1.359, 20.816], [6.29, 10.445, 21.299], [4.534, 1.354, 20.815], [10.227, 4.077, 15.101], [9.789, 10.449, 21.302], [9.789, 9.012, 22.834], [9.169, 8.479, 14.557], [4.539, 9.327, 21.01], [8.038, 1.358, 20.82], [4.539, 7.861, 22.406], [1.05, 0.161, 18.424], [8.192, 1.453, 18.425], [1.035, 2.607, 22.406], [1.152, 6.737, 18.565], [6.282, 3.756, 22.829], [9.744, 8.733, 16.488], [6.411, 9.219, 17.503], [7.714, 6.548, 18.755], [8.04, 7.861, 22.406], [5.371, 7.446, 16.893], [6.286, 5.195, 21.305], [2.786, 5.196, 21.311], [4.4, 6.707, 18.617], [2.824, 5.42, 19.22], [1.038, 7.863, 22.411], [9.786, 1.316, 22.776], [1.703, 1.975, 17.537], [7.977, 0.033, 17.069], [6.176, 7.856, 19.123], [9.788, 5.198, 21.312], [8.041, 6.607, 20.824], [9.717, 4.822, 16.879], [4.984, 0.275, 16.917], [6.505, 2.521, 18.62], [8.038, 4.081, 21.019], [8.042, 9.33, 21.014], [2.827, 7.76, 18.205], [2.788, 6.568, 22.782], [6.298, 0.017, 19.156], [2.784, 1.314, 22.767], [1.037, 4.082, 21.024], [6.291, 6.565, 22.776], [4.641, 1.157, 18.683], [0.269, 0.08, 16.511], [4.533, 4.078, 21.014], [8.036, 2.609, 22.406], [9.785, 3.758, 22.838], [2.763, 3.835, 17.204], [2.278, 3.212, 15.338], [1.034, 6.61, 20.828], [4.632, 0.29, 11.251], [5.449, 1.164, 14.2], [6.183, 6.567, 14.504], [5.753, 10.249, 12.922], [5.746, 2.69, 14.052], [6.146, 9.31, 9.68], [6.156, 8.328, 12.62], [6.104, 5.178, 19.103], [0.687, 0.052, 12.654], [5.509, 0.31, 15.444], [1.297, 6.016, 13.765], [2.032, 2.735, 13.32], [0.415, 8.694, 18.292], [1.108, 4.818, 17.564], [9.8, 8.344, 13.02], [5.914, 3.534, 15.327], [5.826, 6.647, 12.941], [9.558, 7.028, 12.134], [7.329, 8.173, 14.212], [5.586, 3.7, 18.796], [6.558, 7.696, 10.78], [0.87, 8.634, 13.184], [0.36, 4.807, 13.82], [4.735, 7.921, 15.135]]}, "structure_after_r2SCAN": {"cell_angstrom": [10.5, 10.5, 28.0], "elements": "Si O O Si O O Si O O O O O O O O O O O Si Si O Si O O O O Si Si O O Si O O Si Si O Si O Si Si O O O O Si Si O O O O O O O Si Si O O O Si Si Si O O Si O O O Si O O O Si O O O O Hf O O O O Hf O O O O Hf O O O O O O Hf O Hf O O Hf O O O O Hf Hf Hf Hf Hf O Hf Hf Hf Hf O Hf Hf Hf O Hf O O O O Hf O Hf O O O O O O O O O O Hf O O Hf O Hf O O O O O Mg Be O O O Mg Be O Mg O O Be O Be O Mg Be Mg O Be Mg", "tags": "001001101000110110010000100110111011001001111000011011011100100101110101111211211112112222121222212212221121211121221122111221112212122211222112111111111111111111111111", "positions_angstrom": [[9.808, 4.388, 5.957], [6.827, 3.411, 7.751], [8.35, 3.898, 12.046], [0.954, 9.727, 6.405], [6.502, 7.398, 5.409], [4.726, 6.769, 10.008], [2.971, 4.473, 9.098], [2.878, 5.903, 8.313], [8.462, 7.472, 9.778], [0.759, 0.532, 5.419], [5.803, 4.938, 5.961], [9.678, 7.114, 7.413], [4.429, 6.103, 12.687], [2.565, 1.9, 11.62], [9.866, 4.404, 7.572], [2.996, 8.365, 9.099], [9.421, 9.658, 11.96], [4.779, 7.23, 7.246], [6.358, 0.833, 6.393], [8.791, 0.369, 11.153], [8.28, 4.0, 5.563], [10.03, 7.358, 5.849], [0.396, 3.266, 5.464], [7.738, 0.859, 7.291], [6.406, 4.102, 10.158], [0.888, 8.255, 5.723], [6.811, 3.658, 6.154], [9.892, 7.035, 10.579], [2.093, 9.975, 11.002], [4.859, 0.7, 7.109], [0.02, 4.292, 9.033], [10.529, 6.941, 16.52], [5.842, 3.456, 12.609], [3.263, 0.778, 7.543], [5.818, 3.202, 8.996], [3.114, 4.841, 10.688], [3.914, 7.117, 8.589], [10.159, 9.804, 7.427], [5.997, 0.26, 10.236], [6.037, 6.415, 6.604], [4.265, 3.652, 8.57], [0.464, 3.86, 12.455], [5.893, 1.633, 9.4], [1.555, 3.782, 8.855], [3.78, 6.18, 11.286], [0.844, 1.93, 6.269], [7.196, 6.24, 7.762], [6.655, 10.052, 5.412], [10.175, 5.834, 5.283], [3.181, 8.133, 14.193], [10.404, 5.688, 9.851], [2.39, 1.992, 6.832], [2.576, 7.38, 11.518], [3.139, 0.752, 10.744], [7.415, 8.677, 5.806], [0.486, 8.143, 10.063], [9.81, 3.235, 10.0], [3.186, 0.939, 9.141], [9.21, 0.554, 7.938], [8.287, 7.394, 8.181], [1.988, 7.514, 13.397], [6.299, 2.237, 5.548], [8.869, 8.301, 5.161], [2.006, 8.479, 10.376], [10.222, 1.77, 7.469], [9.641, 1.586, 11.852], [7.166, 0.498, 11.421], [6.81, 4.346, 11.726], [7.6, 8.695, 7.448], [9.015, 0.385, 9.539], [2.43, 9.941, 7.073], [9.73, 3.217, 11.63], [0.958, 1.403, 13.974], [9.5, 2.842, 17.155], [4.295, 5.383, 16.727], [6.418, 9.12, 22.645], [0.636, 2.195, 15.71], [4.309, 3.188, 18.255], [2.92, 9.122, 22.647], [9.734, 5.793, 18.863], [9.878, 0.531, 19.051], [6.114, 5.324, 15.878], [7.877, 5.498, 16.838], [4.665, 6.717, 20.642], [8.24, 8.146, 17.31], [6.158, 9.458, 15.02], [4.663, 2.719, 22.219], [9.916, 6.681, 22.604], [1.167, 9.441, 20.834], [2.916, 3.868, 22.656], [6.802, 5.966, 11.798], [6.414, 1.426, 22.59], [3.085, 0.211, 18.984], [2.917, 10.556, 21.113], [1.159, 1.471, 20.634], [6.419, 10.557, 21.117], [4.662, 1.466, 20.633], [10.314, 4.179, 14.961], [9.918, 10.561, 21.12], [9.918, 9.124, 22.651], [9.232, 8.572, 14.458], [4.668, 9.439, 20.828], [8.167, 1.47, 20.637], [4.668, 7.973, 22.223], [1.189, 0.284, 18.284], [8.31, 1.536, 18.26], [1.164, 2.719, 22.224], [1.264, 6.857, 18.382], [6.411, 3.868, 22.646], [9.853, 8.873, 16.375], [6.533, 9.315, 17.362], [7.83, 6.66, 18.589], [8.169, 7.973, 22.224], [5.528, 7.538, 16.761], [6.415, 5.308, 21.123], [2.915, 5.308, 21.129], [4.51, 6.817, 18.454], [2.95, 5.515, 19.033], [1.167, 7.975, 22.229], [9.915, 1.428, 22.594], [1.814, 2.107, 17.412], [8.109, 0.117, 16.888], [6.3, 7.971, 18.984], [9.917, 5.311, 21.13], [8.17, 6.719, 20.642], [9.827, 4.931, 16.74], [5.072, 0.335, 16.784], [6.637, 2.632, 18.463], [8.167, 4.193, 20.836], [8.171, 9.442, 20.831], [2.949, 7.864, 18.006], [2.917, 6.68, 22.6], [6.447, 0.139, 18.978], [2.913, 1.426, 22.584], [1.166, 4.194, 20.842], [6.42, 6.677, 22.594], [4.775, 1.277, 18.523], [0.407, 0.196, 16.379], [4.662, 4.19, 20.831], [8.165, 2.722, 22.224], [9.914, 3.87, 22.656], [2.872, 3.955, 17.052], [2.381, 3.314, 15.192], [1.163, 6.722, 20.646], [4.64, 0.25, 11.224], [5.399, 1.242, 14.094], [6.281, 6.606, 14.4], [5.742, 10.232, 12.928], [5.769, 2.737, 13.956], [6.171, 9.329, 9.627], [6.182, 8.336, 12.528], [6.21, 5.281, 18.902], [0.696, 0.098, 12.619], [5.538, 0.381, 15.32], [1.411, 6.066, 13.646], [2.122, 2.819, 13.219], [0.534, 8.805, 18.146], [1.228, 4.953, 17.368], [9.861, 8.378, 12.971], [6.068, 3.579, 15.204], [5.885, 6.684, 12.863], [9.598, 7.041, 12.122], [7.406, 8.215, 14.1], [5.712, 3.802, 18.632], [6.584, 7.716, 10.72], [0.925, 8.681, 13.108], [0.445, 4.879, 13.69], [4.804, 7.954, 15.035]]}, "run_times": ["melt and quench of 2 cells with the learned potential PET-MAD, 64 runs (168 atoms): 2,767 to 6,503 s each on 4 vCPUs (AMD EPYC, Intel Xeon).", "r²SCAN relaxation, 128 runs (168 atoms): 121 to 727 s each on 16 vCPUs (AMD EPYC, Intel Xeon).", "HSE06 single point, 4 runs (168 atoms): 395 to 955 s each on 16 vCPUs (AMD EPYC, Intel Xeon)."]}